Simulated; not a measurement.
{"formula": "YNi5Zn7", "space_group": "Imm2", "property": "plasma frequency and Fermi velocity", "method": {"name": "r²SCAN", "program": "The DFT code and BoltzTraP2 26.3.1", "known_error": "In our tests on 28 metals, its plasma frequencies missed the measured ones by 13% in the median and were mostly too high, most of all in the magnets Fe and FeSn, at 1.7 and 2.6 times the measured."}, "notes": ["BoltzTraP2 interpolated the bands from 4508 irreducible k-points. The sums over the Fermi surface are at 300 K, without spin–orbit coupling. The plasma frequency is Drude's, unscreened. All electrons are taken to have one mean free path λ, which isn't calculated. Correlations that make electrons heavier are left out."], "values": {"plasma_frequency_eV": 4.44, "rms_fermi_velocity_1e5_m_per_s": 4.76, "resistivity_times_mean_free_path_1e-16_ohm_m2": 12.9, "lowest_plasma_frequency_eV": 3.09, "highest_plasma_frequency_eV": 5.89, "resistivity_times_mean_free_path_along_best_axis_1e-16_ohm_m2": 7.81, "resistivity_times_mean_free_path_along_worst_axis_1e-16_ohm_m2": 22.8}, "structure": {"cell": {"a": 4.949, "b": 8.431, "c": 8.367}, "sites": [["Y", "2a", 0, 0, 0], ["Ni", "2b", 0, 0.5, 0.2906], ["Ni", "8e", 0.2488, 0.2497, 0.7671], ["Zn", "2a", 0, 0, 0.3509], ["Zn", "2a", 0, 0, 0.6646], ["Zn", "2b", 0, 0.5, 0.7427], ["Zn", "4d", 0, 0.2846, 0.5137], ["Zn", "4d", 0, 0.3474, 0.0254]], "relaxed_in": "r²SCAN", "starting_structure": "a calculated one from the Alexandria database"}, "ground_state": {"method": "r²SCAN", "program": "dft", "energy_above_hull_meV_per_atom": 24, "magnetic_order": "none"}, "notes_on_the_results": {"notes": ["The plasma frequency is 5.89 eV along c, 3.86 along b and 3.09 along a, with a root mean square of 4.44. On their own k-mesh, these sums have 0.45 states per eV and atom at the Fermi level.", "The resistivity times λ is 7.81 × 10⁻¹⁶ Ω m² along c, 16.3 along b and 22.8 along a, with a harmonic mean of 12.9."]}, "run_times": {"this_property": ["r²SCAN single point with band energies, 13 runs (13 atoms, 256 k-points): from 15 s (bands at 89 k-points) to 97 s (bands at 1,127 k-points) on 16 vCPUs (AMD EPYC), summing to 13 min.", "BoltzTraP2, band interpolation and Boltzmann transport, 4 runs (13 atoms): from 5 s (8 bands, 200 irreducible k-points) to 17 s (8 bands, 1,408 irreducible k-points) on 4 vCPUs, summing to 36 s.", "BoltzTraP2, band interpolation and Boltzmann transport (13 atoms, 8 bands, 4,508 irreducible k-points): 92 s on 32 vCPUs (AMD EPYC).", "Together these used 4.2 vCPU-hours."]}}